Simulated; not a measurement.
{"fragment": "SiCl", "formula": "SiCl", "face": "HfSi(210)", "about": "Part of a network of reactions for the thermal atomic layer deposition of HfSi on itself. The slab was cut from the crystal at rev-vdW-DF2's lattice (a = 6.878, b = 3.778, c = 5.234 Å), and is 6.0 Å thick, with its lowest 42% of atoms held and Si outermost. In rev-vdW-DF2 it had the lowest surface energy of 39 endings of 9 low-index faces that aren't polar, each in its smallest cell, at chemical potentials midway between those of the film's equilibria with its two neighbouring solids. In rev-vdW-DF2's tests of this slab with Cl, CO and an adatom, a finer k-mesh than the energies' moved an energy of adsorption by up to 0.004 eV (0.2%), a wider cell (where the site was the same) by 0.009 eV (0.5%), and more held layers by 0.07 eV (4.1%), where the percentages are of those energies' mean size.", "method": "Plane-wave PAW DFT. rev-vdW-DF2 made the structures and vibrations, from starts that learned potentials proposed, and r²SCAN+rVV10, optB88-vdW and RPBE are single points on those structures. optB88-vdW is close kin to rev-vdW-DF2, so their agreement shows little, and RPBE has no dispersion, so it binds large fragments too weakly. A star marks what is adsorbed. Each fragment is alone in its cell on a clean face, where a film that grows is crowded and rough. Energies are electronic, with no zero-point energy unless they say so. The slab is Hf24Si24, with its lowest 20 atoms held, in a cell of 1.07 nm² by 22.5 Å, with a dipole correction. Its k-mesh is 2×2 shifted for structures and 3×3 for energies, which are extrapolated from a Gaussian smearing of 0.2 eV. Each energy had a search for lower electronic states. rev-vdW-DF2's also tested for a magnet, and the other methods have spin only where it found one. Free molecules and solids were relaxed in rev-vdW-DF2 too, in cells and meshes of their own, and each method has one cutoff for them and the slab. Atoms count as bonded within 1.22 times the sum of their covalent radii plus 0.1 Å, and hollows of different stacking aren't told apart. Wavenumbers are with the slab held still, so by the reduced mass the stretch of a bond to one of its atoms is too low, by up to about half where that atom is much the lighter.", "search": "The learned potential PET-MAD relaxed 40 starts, which were made by docking it at random sites. It then tried 16 changes to the lowest. Another learned potential relaxed 48 more starts. DFT relaxed 5 of the proposed structures.", "known_errors": ["Against 9 binding energies of H, O and small molecules on Ru, Rh and Ir, derived from measurements, the mean absolute error was 0.33 eV (29% of the mean size) in rev-vdW-DF2, 0.49 (43%) in r²SCAN+rVV10, 0.33 (29%) in optB88-vdW and 0.29 (25%) in RPBE. In rev-vdW-DF2, all of them were too strong. RPBE's error is mostly that of NH₃ and two alkanes, which it binds too weakly or not at all. In rev-vdW-DF2, 7 differences between them of over 0.2 eV (0.61 on average) were 25% off, and 100% had the right sign. So rev-vdW-DF2 missed our pass mark (0.2 eV and 25%, with differences under 50% off and 85% right in sign). Trends between faces are barely tested. No measured case had a halogen, a precursor or a large ligand, or was on Mo or a compound.", "A random 75 early fragments were searched again, about three times as hard and from another seed. In rev-vdW-DF2 that found a state over 0.1 eV lower (3% of a mean formation energy) in 6 of them, by at most 0.8 eV. The larger ones among them had had about 50 to 65 starts on PET-MAD, where later ones have 112."], "first_starts_that_became_something_else_on_PET-MAD": {"Cl* + Si*": 13}, "formation_energy_eV": {"reaction": "SiH4(g) + HCl(g) → SiCl* + 2.5 H2(g)", "rev-vdW-DF2": -1.39, "r²SCAN+rVV10": -1.24, "optB88-vdW": -1.37, "RPBE": -0.73, "range": "0.66 eV, 56% of their mean size (0.15 eV without RPBE)", "signs": "agree"}, "in_rev-vdW-DF2": {"bonded": "Si to 2 Hf and 1 Si; Cl to 1 Hf", "bonds_to_the_slab_Å": {"Si1–Si(s)": [2.39], "Si1–Hf(s)": [2.72, 3.07], "Cl2–Hf(s)": [2.52]}, "own_bonds_Å": {"Si1–Cl2": 2.34}, "bader_charge_e": -0.53, "bader_charges_e": {"Si1": 0.15, "Cl2": -0.68}, "work_function_eV": {"clean": 4.4, "with_it": 4.64}, "d_band_centre_of_the_bonded_atoms_when_clean_eV": 1.42, "largest_move_of_a_slab_atom_Å": 0.2, "wavenumbers_cm-1": "79 110 166 207 259 297", "poses_and_their_eV_above_it_on_the_structures_mesh": [["Si to 2 Hf and 1 Si; Cl to 1 Hf", 0.0], ["Si to 2 Hf and 1 Si; Cl to 1 Hf", 0.1], ["Si to 3 Hf and 1 Si; Cl to 1 Hf", 0.13], ["Si to 2 Hf and 1 Si; Cl to 1 Hf", 0.21]], "structure_Å": "Si1 0.00 0.00 1.58; Cl2 -1.23 -1.89 2.22; Hf(s) -0.52 1.07 -0.86; Hf(s) -1.14 -2.16 -0.28; Si(s) 1.41 -1.17 0.05"}, "doubts": ["Some of these results are doubtful; see the notes after them."], "notes_on_the_results": {"doubts": ["In DFT 1 of its 5 starts didn't stay whole, and the lowest of those became Cl* + Si*, so this minimum may be a high and short-lived one, whose energy is no guide to how strongly the face binds it."]}, "run_times": ["a search for a fragment's poses with the learned potential PET-MAD (50 atoms): 115 s on 16 vCPUs (AMD EPYC).", "relaxations with a learned potential, and not DFT (50 atoms): 6 s on one shared H100.", "rev-vdW-DF2 relaxation of a slab, 6 runs (48 to 50 atoms): 62 to 181 s each on 16 vCPUs (AMD EPYC, Intel Xeon).", "rev-vdW-DF2 single point on a slab, with a search for lower electronic states, 3 runs (48 to 50 atoms): 25 to 248 s each on 16 vCPUs (Intel Xeon).", "r²SCAN+rVV10 single point on a slab, with a search for lower electronic states, 2 runs (48 to 50 atoms): 90 to 158 s each on 16 vCPUs (AMD EPYC, Intel Xeon).", "optB88-vdW single point on a slab, with a search for lower electronic states, 2 runs (48 to 50 atoms): 50 to 115 s each on 16 vCPUs (AMD EPYC, Intel Xeon).", "RPBE single point on a slab, with a search for lower electronic states, 2 runs (48 to 50 atoms): 24 to 33 s each on 16 vCPUs (AMD EPYC).", "rev-vdW-DF2 force constants of an adsorbate by finite differences in the DFT code (50 atoms): 172 s on 16 vCPUs (AMD EPYC)."]}